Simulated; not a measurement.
{"formula": "Mo3Al", "space_group": "Pm-3n", "property": "relaxed structure and ground state", "method": {"name": "optB88-vdW", "program": "VASP 6.6.1", "in_general": "The crystal is relaxed with density functional theory in VASP, a plane-wave PAW code, using optB88-vdW, a nonlocal van der Waals functional, with spin. DFT starts from a learned potential's guess (PET-MAD or PET-OMat) where that lies near the starting structure, and from the starting structure too where the guess goes far. A few collinear magnetic orders are tried wherever a moment survives, and the relaxation keeps the starting symmetry unless such an order lowers it. All this is at 0 K, for perfectly ordered crystals, without zero-point energy, spin–orbit coupling or a Hubbard U. VASP gives the energies, forces and stresses, and our own optimiser moves the atoms and the cell, with the stress corrected for the finite cutoff."}, "structure": {"cell": {"a": 4.967}, "sites": [["Mo", "6c", 0.25, 0, 0.5], ["Al", "2a", 0, 0, 0]], "relaxed_in": "optB88-vdW", "starting_structure": "a calculated one from the Materials Project", "before_relaxation": {"space_group": "Pm-3n", "cell": {"a": 4.951}, "sites": [["Mo", "6c", 0.25, 0, 0.5], ["Al", "2a", 0, 0, 0]]}}, "values": {"volume_Å3_per_atom": 15.32, "density_g_per_cm3": 8.53, "formation_energy_eV_per_atom": -0.229, "band_gap_eV": 0.0, "magnetic_order": "none"}, "notes_on_the_results": {"notes": ["Relaxed Mo₃Al: space group Pm-3n, 8 atoms in the primitive cell, 15.32 Å³ per atom, 8.53 g/cm³", "Neighbours: Mo has 10 Mo (2 at 2.48 and 8 at 3.04 Å) and 4 Al at 2.78 Å. Al has 12 Mo at 2.78 Å [icosahedron].", "Formation energy: −0.229 eV per atom, from bcc Mo (space group Im-3m) and fcc Al (space group Fm-3m).", "Magnetism: no moments. No lower state came from starting with parallel spins.", "Band gap (optB88-vdW): none, so it is a metal. The density of states at the Fermi level, averaged over about 0.1 eV, is 0.44 per eV per atom."]}, "run_times": {"this_calculation": ["VASP, optB88-vdW single point, 4 runs (8 atoms): from 23 s (256 k-points, light settings) to 70 s (256 k-points, spin-polarised, light settings) on 16 vCPUs, summing to 2.6 min.", "The learned potential PET-OMat, finite-difference Hessian to precondition DFT's relaxation (8 atoms): 13 s on 4 vCPUs (AMD EPYC).", "VASP, optB88-vdW relaxation (8 atoms, 256 k-points, 3 steps): 77 s on 16 vCPUs (AMD EPYC).", "VASP, optB88-vdW single point with band energies (8 atoms, 500 k-points, bands at 44 k-points): 54 s on 16 vCPUs (Intel Xeon).", "Together these used 77 vCPU-minutes."]}}